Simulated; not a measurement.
{"formula": "BiRuSe", "space_group": "P2_1/c", "property": "point defect", "of": {"defect": "N on Se's site"}, "method": {"name": "HSE06 supercell at one k-point, with the atoms held where r²SCAN left them after a search in PBEsol, and corrected for its size", "program": "VASP 6.6.1, with our DFT code for the band gap and the permittivities, and pydefect 0.10.1 for the correction"}, "notes": ["Charges from +3 to −1 were calculated, in a supercell of 48 atoms whose images lie 9.7 Å apart. There, at one mean-value k-point, away from Γ, VASP relaxed 15 defect structures with PBEsol, and then, with r²SCAN, the best at each charge that the defect held. A relaxation stops, often at its first step in the second functional, once it is predicted to gain under 4 meV more in the first or 8 meV in the second, and that gain is counted. One that runs out of steps may have up to 50 meV left. The size correction (after Kumagai and Oba) uses a static permittivity of 35 to 39 by axis.", "Only the nearest neighbours are listed, so longer bonds may be left out.", "The remaining notes are on the crystal's structure and ground state.", "Without spin–orbit coupling, the gap in r²SCAN of a compound of Pb, Bi or Po can be far wider than the real one, as it is in PbTe and Bi₂Te₃."], "caution": "Some of these results are doubtful; see the notes after them.", "structure": {"cell": {"a": 6.55, "b": 6.444, "c": 6.568, "beta": 113.34}, "sites": [["Bi", "4e", 0.145, 0.1375, 0.3749], ["Ru", "4e", 0.2966, 0.5123, 0.3024], ["Se", "4e", 0.3524, 0.6356, 0.6761]], "relaxed_in": "r²SCAN", "starting_structure": "a calculated one, made by putting other elements into a structure from the Materials Project or the Crystallography Open Database and relaxing it with the learned potential PET-OMat"}, "values": {"host_band_gap_eV": 0.94, "stable_charges": [1, 0, -1], "further_charges_may_be_stable": true, "transition_levels": [{"charges": "+1/0", "above_valence_band_eV": 0.35, "below_conduction_band_eV": 0.59}, {"charges": "0/-1", "above_valence_band_eV": 0.64, "below_conduction_band_eV": 0.3}]}, "ground_state": {"method": "r²SCAN", "program": "our DFT code", "energy_above_hull_meV_per_atom": 0, "magnetic_order": "none"}, "notes_on_the_results": {"notes": ["VASP then ran HSE06 on five of the defect's structures and on the perfect cell, with the atoms held. Those are the states that were stable in r²SCAN or might become so, and the hybrid hasn't tested any other charge. The valence-band top is the perfect cell's highest level, moved by r²SCAN's step from its k-point to the true top, and the gap of 0.9 eV is HSE06's by our DFT code. These values leave out spin–orbit coupling, which narrows the ground state's gap by 0.05 eV.", "A charge of +2 isn't counted, since its last carriers may belong to the host, and stay near the defect only in so small a cell. But it may be a real state of the defect.", "As the Fermi level rises through the gap, the defect's charge seems to go from +2 to +1, then 0, then −1. (+2/+1) isn't settled, and came out 0.15 eV above the valence-band top and 0.80 eV below the conduction-band bottom. (+1/0) lies 0.35 eV above the valence-band top and 0.59 eV below the conduction-band bottom. (0/−1) lies 0.64 eV above the valence-band top and 0.30 eV below the conduction-band bottom.", "Counting from the valence-band top, the study from r²SCAN's energies, in the same gap, has (+1/0) at 0.58 eV; (0/−1) at 0.65 eV.", "At a charge of −1, it has 2 Ru at 2.00 to 2.04 Å and 1 Bi at 2.56 Å, where Se had 3 Ru at 2.44 to 2.49 Å and 1 Bi at 2.84 Å (of which 1 Ru is now 2.91 Å away), and lies 0.4 Å off the site. At a charge of 0, with one unpaired electron and 52% of the atoms' spin on one N and one Ru, it has 2 Ru at 1.96 Å and 1 Bi at 2.57 Å, where Se had 3 Ru at 2.44 to 2.49 Å and 1 Bi at 2.84 Å (of which 1 Ru is now 3.14 Å away), and lies 0.6 Å off the site. At a charge of +1, it has 3 Ru at 1.97 to 2.04 Å, where Se had 3 Ru at 2.44 to 2.49 Å and 1 Bi at 2.84 Å (of which 1 Bi is now 3.53 Å away), and lies 0.6 Å off the site. At a charge of +2, with one unpaired electron and 80% of the atoms' spin on three Ru, it has 3 Ru at 1.98 to 2.02 Å, where Se had 3 Ru at 2.44 to 2.49 Å and 1 Bi at 2.84 Å (of which 1 Bi is now 3.51 Å away), and lies 0.6 Å off the site.", "That near the valence-band top, and at so high a charge, (+2/+1) may not lie in the gap at all, given the error of the correction for the cell's size."], "on_the_method": {"known_error": "Only two deep acceptors' levels were checked, which were 0.06 and 0.13 eV deeper than measured."}}, "run_times": {"this_property": ["Our DFT code, r²SCAN single point (12 atoms, 40 k-points): 11 s on 4 vCPUs (AMD EPYC).", "Our DFT code, HSE06 single point with band energies (12 atoms, 64 k-points, bands at 6 k-points): 3.3 min on 16 vCPUs (AMD EPYC).", "Our DFT code, HSE06 single point (12 atoms, 64 k-points): 2.4 min on 16 vCPUs (AMD EPYC).", "Our DFT code, r²SCAN single point with band energies (12 atoms, 80 k-points, bands at 4 k-points): 16 s on 4 vCPUs (AMD EPYC).", "Our DFT code, r²SCAN DFPT Γ-point phonons, permittivity and Born charges with their ground state (12 atoms, 150 k-points, further k-points of its own for the field's response): 4.4 min on 16 vCPUs (AMD EPYC).", "pydefect, finite-size charge corrections, 19 runs: 2 to 3 s each on 4 vCPUs (AMD EPYC), summing to 40 s.", "Its runs, timed or not, include those on the perfect crystal, and the semilocal search for the defect's structures."]}}